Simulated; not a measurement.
{"formula": "BaCo4Sn12", "space_group": "Im-3", "property": "Mössbauer parameters", "of": {"nucleus": "119Sn"}, "method": {"name": "r²SCAN", "program": "dft", "known_error": "In our tests its isomer shifts missed 27 measured ones by 0.12 mm/s on average, and its splittings were typically a quarter off, and too large for tin(II)."}, "notes": ["The parameters are for atoms at rest. Velocities are for the γ ray of 23.87 keV. The splitting has the sign of eQVzz, for the excited level's tabulated quadrupole moment Q of −132 mb (Stone, IAEA, INDC(NDS)-0833, 2021).", "The hyperfine field rests on the calculated magnetic order, leaves out its orbital and dipolar parts, and isn't given as a value. At Sb in Pd₂MnSb it was 15% too large (Phys. Rev. C 13, OSTI 7362589).", "The isomer shift is against CaSnO₃ or SnO₂, from the density at the nucleus by a straight line that is fitted to the measured shifts of 27 sites. How well it ranks similar crystals hasn't been tested.", "Spin–orbit coupling is left out, which can move the gradients at and beside Sn. In our tests it moved some heavy elements' by next to nothing, and Bi's in Bi₂Se₃ by over half.", "The gradients are those of the magnetic state, whose order, uneven filling of the orbitals or slight distortion can give a site a gradient or an asymmetry that the structure's symmetry forbids.", "Where the asymmetry is near 1, the signs and Vzz's axis say little.", "A range runs over a site's atoms, which the magnetic state makes differ.", "The remaining notes are on the crystal's structure and ground state.", "r²SCAN puts the magnetic metals Cr, Fe and Co too low in energy beside many of their compounds, so one that has been made can seem unstable, most of all where that element is among its competing phases. r²SCAN puts grey tin, the reference for Sn, about 0.1 eV per atom too far below white tin, the metal (against the real difference in Mehl et al., arXiv:2010.07168). So a metal's formation energy can be about 0.1 eV too high for each Sn atom, as our fit to measured intermetallics also finds, with a wide scatter. That changes its energy above the hull only where elemental Sn is a competing phase.", "r²SCAN can give a metal moments that are too large, or that the real one lacks, and can choose the wrong order."], "structure": {"cell": {"a": 9.28}, "sites": [["Ba", "2a", 0, 0, 0], ["Co", "8c", 0.25, 0.25, 0.25], ["Sn", "24g", 0, 0.1747, 0.3381]], "relaxed_in": "r²SCAN", "starting_structure": "a calculated one from the Alexandria database"}, "values": {"sites": {"Sn": {"isomer_shift_mm_per_s": 2.27, "quadrupole_splitting_mm_per_s": {"from": 1.76, "to": 1.84}, "Vzz_1e21_V_per_m2": {"from": -19.9, "to": -19.0}, "asymmetry": {"from": 0.82, "to": 0.85}, "Vzz_axis": "along ⟨100⟩", "contact_hyperfine_field_T": null}}}, "ground_state": {"method": "r²SCAN", "program": "dft", "energy_above_hull_meV_per_atom": 140, "magnetic_order": "antiferromagnetic"}, "notes_on_the_results": {"notes": ["At Sn the calculation gives a contact hyperfine field of size 0.0 to 6.7 T.", "By Löwdin's projections, Sn's valence shell holds 1.53 s and 2.54 p electrons, of which the p orbital along the axis of Vzz holds 0.97 electrons, and the two across it 0.79 each on average. These counts move charge from anions to cations, so they compare only between sites with like neighbours, and to about 0.03 electron. In our tests an imbalance of under 0.2 electron followed the gradient poorly. In a few test crystals an s electron was worth about +3.6 mm/s of shift, and a p electron −0.4."]}, "run_times": {"this_property": ["r²SCAN single point with electric field gradients, 2 runs (34 atoms, spin-polarised): 3.1 min (96 k-points) and 3.7 min (128 k-points) on 16 vCPUs (Intel Xeon).", "r²SCAN single point (34 atoms, 108 k-points, spin-polarised): 92 s on 16 vCPUs (AMD EPYC).", "Together these used 2.2 vCPU-hours."]}}